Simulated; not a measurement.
{"series": "Guests put into the same voids of amorphous TiN, in which only the guest changes", "guest": "V", "host": "amorphous TiN", "what": "One extra V atom, put in turn into each cell's roomiest void and the roomiest that lies 4.5 Å or more from that, and the lowest way that was found out of the place in which it comes to rest. That can be the site of a host atom, which it has pushed away. These are single hops, often uphill or with neighbours moving too, and not a path across the film.", "method": "Plane-wave PAW DFT in our DFT code, in neutral cells at the host's own lattice, with a Gaussian smearing of 0.1 eV and no vibrational terms. r²SCAN relaxed the atoms to about 0.025 eV/Å, and ran climbing-image elastic bands to 0.06, at the one k-point (¼, ¼, ¼) and without the program's default test that a top has only one unstable direction. Its energies are single points with a search for lower electronic states, on a shifted 2×2×2 mesh, with a smooth cutoff centred on 510 eV, and are extrapolated to no smearing. PBEsol and RPBE have the same structures, scaled to the host's volume in that functional, with no relaxation or search of their own, so a very low barrier can come out negative. They start from r²SCAN's state, or for a foreign guest from V to Ni afresh, with a moment on it.", "search": "The learned potential PET-MAD-S 1.6 let the guest fall, up to six times, to any lower state that it found within 2 Å or behind a barrier under 0.3 eV. It then pulled it in up to 16 directions until it rested in a well 2 Å or more away, and relaxed up to six of those paths. r²SCAN ran up to four of the lowest. From r²SCAN's start, another learned potential then made bands to up to 32 points around the guest, and r²SCAN ran up to three of the lowest. Where r²SCAN met a lower start, both searches proposed again from there, for up to six rounds in all. r²SCAN's lowest band from the last start that moves the guest 1.8 Å or more is given, with any that ends in a well preferred.", "definitions": "The solution energy is the cell's with the guest, less the host's and that of an atom of the guest's element. Where the host relaxed to a lower state once the guest was taken out, that state is the reference (host_settled_by_eV). The barrier is the path's top over its start, and the top over the element is the sum of those two. Any settling of the glass along the path counts in its top and end. Where the guest's resting place includes the chief moves of a still lower state, which the same cell reached once a guest was taken out in another run, that one is the reference (host_settled_in_another_run_by_eV). An element's reference is its crystal, relaxed in each functional: body-centred cubic V. A rate is (kT/h) exp(−barrier/kT), with that prefactor assumed, for a guest that is already at the start. It ignores the hop back, and so is no rate of diffusion. Neighbours lie within 0.45 Å of the sum of the two covalent radii. Charges and volumes are Bader's, and are null where the program warned of unstable basins at or beside the guest, and for Be, whose charges proved erratic. Moments are Hirshfeld's, and in a host that is otherwise no magnet a small one on the cell alone may be an artefact. atoms_near lists those within 3.6 Å of the guest, by their x, y and z from it in Å. band is at the one k-point, and gives each image's distance of the guest from its start in Å, and its energy in eV. Of the other bands, an unfinished one was usually stopped as too high, so its top is no saddle, and one to no well ends under 0.05 eV below its top. band's_warnings are the program's own codes. estimated_change_at_a_relaxed_volume_eV comes from the pressures and the bulk modulus, and isn't included in any value.", "lab_check": "This missed its check. It rests on three loose measurements of Cu's activation energy, with a mark of 25% on average. The last probably includes the energy of solution, and our mean top over the element is 58% under it. We found no value that we could use for amorphous Ta–N, Ta–Si–N, Ti–Si–N, W–N or a carbide. In 32 scored cases in metallic glasses the same barrier was on average 53% off, and too low in all. So these single hops' barriers and rates shouldn't be taken for those of long-range diffusion. No solution energy was checked.", "known_errors": "Sites differ, so in nitrides and carbides a case's mean solution energy has a standard error of about 0.24 eV (34% of its typical size), and its mean barrier one of 0.23 eV (18%). In other hosts those are 0.16 eV (26%) and 0.18 eV (16%). A missed path leaves a barrier too high, and a missed site leaves a solution energy too high and usually its barrier too low. A settling of the glass that no run exposed counts as binding, and leaves a solution energy too low. The later rounds of the search lowered the first round's top by over 0.1 eV in 161 of 791 voids. In 5% of hops the motion across the top is chiefly the host's, so the barrier of the guest's own step may differ. In 15 cases, a search twice as hard from another seed moved 90 solution energies by a mean of 0.24 eV (31% of their mean size): 22 down and 14 up by over 0.1 eV, and at worst by 2.0. It moved 88 barriers by a mean of 0.29 eV (22% of their mean size): 22 down and 24 up by over 0.1 eV, and at worst by 2.5. It moved those 15 cases' mean barriers by a mean of 0.16 eV (12% of their mean size). Going from the one k-point to the mesh moved 1309 barriers of voids and vacancies by a mean of 0.05 eV (5% of their mean size), and a 3×3×3 mesh then moved 16 voids' barriers by a mean of 0.02 eV (1% of their mean size). VASP's r²SCAN, on the same structures, differed from 23 barriers by a mean of 0.005 eV (0.5% of their mean size). The test of a top's order left 13 voids' barriers unchanged, 12 of them in metallic glasses. Three more, in trial cells of nitrides, gave no comparison, as the repeat found a lower start. No larger cell was tried.", "the_host": {"cells": "2 periodic cells with no surface, chosen from four or five for a low energy and no strong Bragg peak, though so small a cell can be partly ordered or demixed. Learned potentials quenched them from the melt (PET-MAD-S 1.6 at about 700 and 2000 K/ps), with springs to keep hot anions from pairing. The learned PET-MAD-S 1.6 annealed each briefly and kept whichever of 340 or more local disturbances, swaps of unlike atoms among them, lowered it, and r²SCAN relaxed it to about zero stress. Such a glass can still settle further, and a deposited film can be more porous, less pure or crystalline.", "atoms_in_a_cell": {"N": 60, "Ti": 60}, "in_r²SCAN_without_spin": {"density_g_cm3": 4.77, "one_cell's_rough_bulk_modulus_GPa": 200, "states_at_the_Fermi_level_per_eV_and_atom": 0.4, "mean_Bader_charges_e": {"N": -1.73, "Ti": 1.73}}}, "over_the_voids": {"solution_energy_eV": {"count": 4, "mean": {"r²SCAN": -0.14, "PBEsol": -0.6, "RPBE": -0.05}, "r²SCAN's_range": [-0.55, 0.47], "r²SCAN's_standard_error": 0.25, "methods'_agreement_beyond_0.05_eV": {"on_each_member's_sign": {"agree": 2, "disagree": 1, "too_close_to_tell": 1}, "on_each_pair's_order": {"agree": 5, "disagree": 1}}}, "barrier_eV": {"count": 4, "mean": {"r²SCAN": 1.89, "PBEsol": 1.91, "RPBE": 1.81}, "r²SCAN's_standard_error": 0.3, "methods'_agreement_beyond_0.05_eV": {"on_each_member's_sign": {"agree": 4, "disagree": 0}, "on_each_pair's_order": {"agree": 5, "disagree": 0, "too_close_to_tell": 1}}}, "top_over_the_element_eV": {"count": 4, "mean": {"r²SCAN": 1.75, "PBEsol": 1.31, "RPBE": 1.76}, "r²SCAN's_range": [1.98], "r²SCAN's_standard_error": 0.15, "methods'_agreement_beyond_0.05_eV": {"on_each_member's_sign": {"agree": 4, "disagree": 0}, "on_each_pair's_order": {"agree": 4, "disagree": 1, "too_close_to_tell": 1}}}}, "voids": [{"cell": 1, "solution_energy_eV": {"r²SCAN": -0.53, "PBEsol": -0.88, "RPBE": -0.44}, "barrier_eV": {"r²SCAN": 2.38, "PBEsol": 2.29, "RPBE": 2.21}, "top_over_the_element_eV": {"r²SCAN": 1.85, "PBEsol": 1.41, "RPBE": 1.77}, "end_over_start_eV": {"r²SCAN": 2.0, "PBEsol": 2.11, "RPBE": 1.97}, "log10_of_the_hop's_rate_per_s": {"100 °C": {"r²SCAN": -19.3, "PBEsol": -18.0, "RPBE": -16.9, "spread": 2.4}, "400 °C": {"r²SCAN": -4.7, "PBEsol": -4.0, "RPBE": -3.4, "spread": 1.3}}, "in_r²SCAN": {"start's_distance_from_the_void_Å": 0.7, "at_the_start": {"neighbours": {"N": {"count": 4, "shortest_Å": 1.92, "mean_Å": 2.01}, "Ti": {"count": 11, "shortest_Å": 2.46, "mean_Å": 3.0}}, "charge_e": 0.99, "volume_Å³": 11.1, "moment_μB": 0.0}, "host_atoms_displaced_over_1_Å_at_the_start": {}, "rise_in_the_cell's_pressure_on_insertion_GPa": 1.12, "estimated_change_at_a_relaxed_volume_eV": {"solution_energy": -0.02, "barrier": -0.02}, "at_the_top": {"neighbours": {"N": {"count": 3, "shortest_Å": 1.94, "mean_Å": 1.96}, "Ti": {"count": 8, "shortest_Å": 2.46, "mean_Å": 2.69}}, "charge_e": 0.78, "volume_Å³": 11.7, "moment_μB": 0.7, "cell's_moment_μB": 1.0, "moment's_size_in_each_method_μB": {"r²SCAN": 0.7, "PBEsol": 0.0, "RPBE": 0.0}, "atoms_near": "N 1.79 0.74 -0.05; N -0.73 -1.70 0.66; N -0.51 1.27 1.43; Ti 0.50 -2.20 -0.98; Ti 0.59 2.34 -0.66; Ti 1.42 0.75 2.07; Ti -2.32 -1.13 -0.52; Ti -1.28 -0.51 2.29; Ti -2.15 1.57 0.22; N -1.00 -1.43 -2.14; Ti 1.89 0.21 -2.15; Ti 0.84 -2.40 1.81; N -2.75 0.58 -1.54; N 2.05 -2.55 0.36; N -3.05 -0.20 1.27; N 0.58 -0.84 3.23; N -1.33 3.27 -0.58"}, "moving_most_across_the_top": "the guest", "at_the_end": {"neighbours": {"N": {"count": 3, "shortest_Å": 1.99, "mean_Å": 2.01}, "Ti": {"count": 9, "shortest_Å": 2.48, "mean_Å": 2.82}}, "charge_e": 0.6, "volume_Å³": 13.5, "moment_μB": 1.2, "cell's_moment_μB": 1.7, "moment's_size_in_each_method_μB": {"r²SCAN": 1.2, "PBEsol": 0.0, "RPBE": 0.0}}, "jump_Å": 3.12, "neighbours_left_behind": 10, "other_atoms_that_moved_over_1_Å": ["N 1.1"], "band": [[0.0, 0.0], [0.1, 0.34], [0.2, -0.01], [0.4, 0.35], [0.7, 0.62], [1.1, 1.66], [1.9, 1.91], [2.1, 2.09], [2.8, 2.39], [3.0, 2.25], [3.1, 2.05]], "other_bands'_tops_eV": ["2.39", "2.55 (unfinished)", "4.88 (unfinished)", "5.63 (unfinished)"], "moved_with_spin": true, "rise_in_the_cell's_pressure_from_start_to_top_GPa": 0.37}}, {"cell": 1, "doubts": ["Some of these results are doubtful; see the notes after them."], "solution_energy_eV": {"r²SCAN": 0.47, "PBEsol": 0.02, "RPBE": 0.45}, "barrier_eV": {"r²SCAN": 1.5, "PBEsol": 1.55, "RPBE": 1.57}, "top_over_the_element_eV": {"r²SCAN": 1.98, "PBEsol": 1.56, "RPBE": 2.02}, "end_over_start_eV": {"r²SCAN": 1.2, "PBEsol": 1.15, "RPBE": 1.25}, "log10_of_the_hop's_rate_per_s": {"100 °C": {"r²SCAN": -7.4, "PBEsol": -8.0, "RPBE": -8.3, "spread": 0.9}, "400 °C": {"r²SCAN": 1.9, "PBEsol": 1.6, "RPBE": 1.4, "spread": 0.5}}, "in_r²SCAN": {"start's_distance_from_the_void_Å": 1.4, "at_the_start": {"neighbours": {"N": {"count": 4, "shortest_Å": 1.88, "mean_Å": 1.97}, "Ti": {"count": 9, "shortest_Å": 2.52, "mean_Å": 2.86}}, "charge_e": 1.15, "volume_Å³": 10.0, "moment_μB": 0.0}, "host_atoms_displaced_over_1_Å_at_the_start": {"Ti": 1}, "rise_in_the_cell's_pressure_on_insertion_GPa": 1.47, "estimated_change_at_a_relaxed_volume_eV": {"solution_energy": -0.04, "barrier": 0.02}, "at_the_top": {"neighbours": {"N": {"count": 5, "shortest_Å": 1.93, "mean_Å": 2.15}, "Ti": {"count": 9, "shortest_Å": 2.4, "mean_Å": 2.99}}, "charge_e": 1.28, "volume_Å³": 10.1, "moment_μB": 1.2, "cell's_moment_μB": 1.4, "moment's_size_in_each_method_μB": {"r²SCAN": 1.2, "PBEsol": 0.0, "RPBE": 0.7}, "atoms_near": "N 1.76 0.61 0.50; N -1.41 0.93 -0.99; N -0.05 -1.96 0.61; N -1.16 0.06 1.97; Ti 1.15 -0.91 1.91; N -0.21 -1.15 -2.22; Ti 0.07 0.93 -2.44; Ti -2.04 -1.14 -1.38; Ti -1.74 -1.73 1.48; Ti -2.71 0.88 0.56; Ti -0.96 2.89 -0.68; Ti 2.57 1.95 -0.86; Ti 1.62 -3.04 0.20; Ti 3.43 -0.66 0.00; N -3.31 -1.10 0.28; N 0.64 2.77 -2.07"}, "moving_most_across_the_top": "the guest", "at_the_end": {"neighbours": {"N": {"count": 4, "shortest_Å": 1.92, "mean_Å": 1.99}, "Ti": {"count": 9, "shortest_Å": 2.36, "mean_Å": 2.94}}, "charge_e": 1.21, "volume_Å³": 10.7, "moment_μB": 0.5, "cell's_moment_μB": 0.5, "moment's_size_in_each_method_μB": {"r²SCAN": 0.5, "PBEsol": 0.0, "RPBE": 0.0}}, "jump_Å": 3.05, "neighbours_left_behind": 9, "other_atoms_that_moved_over_1_Å": ["Ti 2.0", "Ti 1.6"], "band": [[0.0, 0.0], [0.2, 0.15], [0.8, 0.27], [1.1, 0.28], [1.2, 0.56], [1.3, 0.65], [1.3, 0.6], [1.4, 0.59], [1.9, 1.38], [2.4, 1.56], [3.0, 1.21]], "other_bands'_tops_eV": ["1.91", "1.92 (unfinished)", "2.23 (unfinished)", "2.24 (unfinished)", "2.47 (unfinished)"], "moved_with_spin": false, "rise_in_the_cell's_pressure_from_start_to_top_GPa": -0.33}, "notes_on_the_results": {"doubts": ["The guest's searched moment is over 1 μB from its moment under the settings in which the atoms were moved."]}}, {"cell": 2, "solution_energy_eV": {"r²SCAN": -0.55, "PBEsol": -0.95, "RPBE": -0.36}, "end_over_start_eV": {"PBEsol": 2.15, "RPBE": 1.82}, "log10_of_the_hop's_rate_per_s": {"100 °C": {"r²SCAN": -19.7, "PBEsol": -21.9, "RPBE": -17.2, "spread": 4.7}, "400 °C": {"r²SCAN": -4.9, "PBEsol": -6.1, "RPBE": -3.5, "spread": 2.6}}, "host_settled_in_another_run_by_eV": {"r²SCAN": 0.41}, "in_r²SCAN": {"start's_distance_from_the_void_Å": 0.6, "at_the_start": {"neighbours": {"N": {"count": 4, "shortest_Å": 1.81, "mean_Å": 1.96}, "Ti": {"count": 9, "shortest_Å": 2.66, "mean_Å": 2.86}}, "charge_e": 1.22, "volume_Å³": 9.9, "moment_μB": 0.0, "atoms_near": "N -1.37 -0.33 -1.13; N 0.23 1.80 0.75; N -1.17 -0.71 1.51; N 1.40 0.14 -1.48; Ti 0.99 2.27 -0.98; Ti 1.84 -2.01 -0.39; Ti -1.20 1.38 2.08; Ti -0.98 -2.62 0.30; Ti 2.81 0.42 0.03; Ti -0.11 0.39 -2.82; Ti -2.89 -0.46 0.43; Ti -2.22 1.59 -1.37; Ti 1.71 -1.06 2.33; N 0.94 -2.74 1.30; N -2.76 1.48 0.66; N -0.60 2.36 -2.19; N 2.83 0.69 2.06; N 0.23 0.29 3.56"}, "host_atoms_displaced_over_1_Å_at_the_start": {"N": 1, "Ti": 1}, "rise_in_the_cell's_pressure_on_insertion_GPa": -0.02, "estimated_change_at_a_relaxed_volume_eV": {"solution_energy": 0.0, "barrier": -0.12}, "at_the_top": {"neighbours": {"N": {"count": 3, "shortest_Å": 1.92, "mean_Å": 2.03}, "Ti": {"count": 9, "shortest_Å": 2.28, "mean_Å": 2.85}}, "charge_e": 0.63, "volume_Å³": 12.6, "moment_μB": 0.7, "cell's_moment_μB": 2.0, "moment's_size_in_each_method_μB": {"r²SCAN": 0.7, "PBEsol": 0.1, "RPBE": 0.5}}, "moving_most_across_the_top": "the guest", "at_the_end": {"neighbours": {"N": {"count": 4, "shortest_Å": 2.04, "mean_Å": 2.17}, "Ti": {"count": 12, "shortest_Å": 2.26, "mean_Å": 3.0}}, "charge_e": 0.68, "volume_Å³": 11.9, "moment_μB": 0.0}, "jump_Å": 3.12, "neighbours_left_behind": 8, "other_atoms_that_moved_over_1_Å": [], "band": [[0.0, 0.0], [0.3, 0.38], [0.3, 0.47], [1.0, 1.81], [1.8, 2.1], [1.9, 1.57], [1.9, 1.89], [2.1, 2.22], [2.6, 2.47], [2.9, 2.25], [3.1, 2.13]], "band's_warnings": ["neb_electronic_states"], "other_bands'_tops_eV": ["2.47", "2.83", "3.03 (unfinished)", "3.30 (unfinished)", "4.70 (unfinished)"], "moved_with_spin": true, "rise_in_the_cell's_pressure_from_start_to_top_GPa": 1.65}}, {"cell": 2, "solution_energy_eV": {"r²SCAN": 0.04, "PBEsol": -0.58, "RPBE": 0.15}, "end_over_start_eV": {"PBEsol": 0.96, "RPBE": 0.83}, "log10_of_the_hop's_rate_per_s": {"100 °C": {"r²SCAN": -4.1, "PBEsol": -3.6, "RPBE": -3.5, "spread": 0.6}, "400 °C": {"r²SCAN": 3.7, "PBEsol": 4.0, "RPBE": 4.1, "spread": 0.4}}, "host_settled_by_eV": {"r²SCAN": 0.26}, "in_r²SCAN": {"start's_distance_from_the_void_Å": 0.6, "at_the_start": {"neighbours": {"N": {"count": 5, "shortest_Å": 1.98, "mean_Å": 2.06}, "Ti": {"count": 10, "shortest_Å": 2.62, "mean_Å": 2.98}}, "charge_e": 1.48, "volume_Å³": 8.8, "moment_μB": 0.8, "cell's_moment_μB": 0.8, "moment's_size_in_each_method_μB": {"r²SCAN": 0.8, "PBEsol": 0.0, "RPBE": 0.0}}, "host_atoms_displaced_over_1_Å_at_the_start": {}, "rise_in_the_cell's_pressure_on_insertion_GPa": 0.94, "estimated_change_at_a_relaxed_volume_eV": {"solution_energy": -0.06, "barrier": 0.02}, "at_the_top": {"neighbours": {"N": {"count": 5, "shortest_Å": 1.96, "mean_Å": 2.16}, "Ti": {"count": 9, "shortest_Å": 2.52, "mean_Å": 2.89}}, "charge_e": 1.17, "volume_Å³": 10.4, "moment_μB": 0.0}, "moving_most_across_the_top": "the guest", "at_the_end": {"neighbours": {"N": {"count": 4, "shortest_Å": 1.85, "mean_Å": 1.95}, "Ti": {"count": 8, "shortest_Å": 2.61, "mean_Å": 2.77}}, "charge_e": 1.22, "volume_Å³": 10.0, "moment_μB": 0.7, "cell's_moment_μB": 1.2, "moment's_size_in_each_method_μB": {"r²SCAN": 0.7, "PBEsol": 0.0, "RPBE": 0.3}}, "jump_Å": 2.32, "neighbours_left_behind": 8, "other_atoms_that_moved_over_1_Å": ["Ti 1.3"], "band": [[0.0, 0.0], [0.2, 0.29], [0.6, 0.77], [1.1, 1.08], [1.5, 1.31], [1.9, 1.28], [2.2, 1.21], [2.3, 0.97]], "other_bands'_tops_eV": ["1.50", "1.86 (unfinished)", "2.07 (unfinished)", "2.23 (unfinished)", "3.03 (unfinished)"], "moved_with_spin": true, "rise_in_the_cell's_pressure_from_start_to_top_GPa": -0.3}}], "run_times": ["a search for paths on the learned potential PET-MAD-S 1.6 (121 atoms): 3,170 s on 16 vCPUs (Intel Xeon).", "r²SCAN relaxations and elastic bands in our DFT code, for a guest in a void, 11 runs (121 atoms): 47 to 420 s each on one H100.", "searches for saddles and their ends with a learned potential, and not DFT, 5 runs (121 atoms): 101 to 253 s each on one shared H100.", "searches for lower electronic states, and single points in r²SCAN, PBEsol and RPBE, in our DFT code, 5 runs (120 to 121 atoms): 50 to 124 s each on one H100.", "a search for paths on the learned potential PET-MAD-S 1.6, 2 runs (121 atoms): 4,056 to 4,190 s each on 4 vCPUs (AMD EPYC).", "r²SCAN relaxation of an element's crystal in our DFT code (1 atoms): 10 s on 8 vCPUs (AMD EPYC).", "PBEsol relaxation of an element's crystal in our DFT code (1 atoms): 8 s on 8 vCPUs (AMD EPYC).", "RPBE relaxation of an element's crystal in our DFT code (1 atoms): 8 s on 8 vCPUs (AMD EPYC).", "searches for lower electronic states, and single points in r²SCAN, PBEsol and RPBE, in our DFT code, 2 runs (120 atoms): 33 to 42 s each on one H200."]}